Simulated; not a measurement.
{"formula": "Cd3SnS2F6", "space_group": "C2/m", "property": "spin–orbit splittings at the band edges", "method": {"name": "r²SCAN with spin–orbit coupling", "program": "dft", "known_error": "In our tests on 11 semiconductors with no atom heavier than tellurium, r²SCAN's split-off energies were typically 5% under the measured ones (in Carrier and Wei, arXiv:cond-mat/0403409), while its gaps are usually too narrow, and its spin splittings have had only one test against measurement (Sakano et al., arXiv:1205.3005)."}, "notes": ["The bands, and so the gap, were made self-consistent with spin–orbit coupling, with no atom moved.", "The crystal has an inversion, which with time reversal keeps every level twofold, so no band's spins are split.", "Coordinates of k are in the reciprocal axes of the conventional cell.", "The remaining notes are on the crystal's structure and ground state.", "The gap of a halide in r²SCAN is typically 25 to 35% too narrow, by our tests."], "structure": {"cell": {"a": 12.899, "b": 7.002, "c": 4.55, "beta": 93.32}, "sites": [["Cd", "2a", 0, 0, 0], ["Cd", "4f", 0.25, 0.25, 0.5], ["Sn", "2d", 0, 0.5, 0.5], ["S", "4i", 0.1848, 0, 0.1677], ["F", "4i", 0.371, 0, 0.7135], ["F", "8j", 0.0646, 0.2919, 0.7418]], "relaxed_in": "r²SCAN", "starting_structure": "a calculated one from the Alexandria database"}, "values": {"r²SCAN_gap_without_the_coupling_eV": 2.31, "r²SCAN_gap_with_the_coupling_eV": 2.31, "valence_top_at": "near k = (0.35, 0.01, −0.01)", "conduction_bottom_at": "Γ", "valence_spin_splitting_meV": 0, "valence_spin_splitting_coefficient_α_eV_Å": 0, "conduction_spin_splitting_meV": 0, "conduction_spin_splitting_coefficient_α_eV_Å": 0}, "ground_state": {"method": "r²SCAN", "program": "dft", "energy_above_hull_meV_per_atom": 53, "magnetic_order": "none"}, "notes_on_the_results": {"notes": ["Without the coupling, neither edge is a threefold level that lies clear of the other bands, so no split-off energy is given."]}, "run_times": {"this_property": ["r²SCAN+SOC single point with band energies (12 atoms, 48 k-points, with a search for the band edges over many further k-points): 9 s on 16 vCPUs (AMD EPYC)."]}}